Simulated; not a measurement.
{"compound": "Cr(C8H11)2", "formula": "C16H22Cr", "g_per_mol": 266.3, "ligands_with_charges_guessed_from_their_bond_lengths": {"C8H11": "CC1(C)C=C[CH-]C=C1, bound by 5 C"}, "crystal": "The start is a measured structure (at 200 K, Ernst et al., 2007, Zeitschrift f\\\"ur Kristallographie - New Crystal Structures 222 335; COD 8102168). As it's used here, it's in P2_12_12_1 and is made of molecules, with 4 C16H22Cr in a primitive cell.", "method": "Plane-wave PAW DFT in VASP 6.6.1, at 520 eV, without spin–orbit coupling. rev-vdW-DF2 relaxed the crystal, with its cell and in its starting symmetry unless a mode at Γ proved clearly unstable, and the free molecule. r²SCAN-D4, r²SCAN+rVV10 and, in all but the dearest crystals, PBE0-D4 are single points on those structures. The compound is taken to stay this crystal and to evaporate whole: melting, other crystal forms, the loss of a ligand and decomposition weren't calculated, so a value doesn't show that it can be sublimed. Each molecule is in a cube that keeps it over 9 Å from its images, with a dipole correction. The crystal's k-mesh is 2×2×1 for its energies, in a primitive cell of 7.5×9.1×19.9 Å, and repeats over at least 10.5 Å for its relaxation. PBE0's exact exchange is cut off at 7 Å in both phases. No larger or smaller molecule was tried in the vapour. Its vibrations weren't calculated, so it has no vapour pressure, and the crystal's stability is untested.", "known_errors": ["In a check against measurements, rev-vdW-DF2 met our marks for enthalpies and temperatures, but missed our mark for changes between like compounds. They're mostly halides, carbonyls, cyclopentadienyls and β-diketonates, with no amide or alkoxide. Some vibrations, single points and gases' shapes were redone after its first scores.", "On 69 measured crystals the enthalpy's mean error was 13% in rev-vdW-DF2, 13% in r²SCAN-D4, 19% in r²SCAN+rVV10 and 11% in PBE0-D4, with biases of +8%, +3%, +17% and +3%. Part of that is the measurements', as two of one compound differ by 13% on average, in the 39 that have several. In rev-vdW-DF2 the change between 92 like pairs was off by 14 kJ/mol (81% of its mean size), with the right sign in 40 of the 53 changes of 10 kJ/mol or more.", "On 29, the kelvins at which a measured pressure is reached were off by 8%, 12%, 8% and 12%, in that order of methods, and the pressures by a mean 1.0, 1.6, 1.0 and 1.7 powers of ten. For the 16 metal-organics, hypothetical packings included, log10 of the calculated pressure over the measured one averaged +1.2, +1.9, +0.1 and +2.4, and 9 M(acac)3's entropies of sublimation were 12 to 20% too high, which r²SCAN+rVV10's high enthalpies offset.", "Hypothetical packings were off by 24% in 25 enthalpies and 15% in 6 temperatures, in rev-vdW-DF2. The worst temperature, ZrBr4's, was off by -44%.", "A second DFT program, our DFT code, repeated 44 early crystals' static energies on the same structures. It differed by a mean 1.5% in r²SCAN+rVV10, but was always lower in rev-vdW-DF2: by 4 to 7% for compounds with carbon, and by up to 18% for halides.", "In small crystals, 680 eV (six tested) or finer grids (five) moved the static energies by 0.6% at most. Another 3 Å on the least vacuum and the mesh's least repeat (eleven) moved them by up to 0.3%, or 2% in SbI3. A larger cell for the vibrations moved six crystals' entropies by up to 1.6%, and their lowest optical modes by up to 7%, but in 39 whose first cell had forces of over 0.04 eV/Å it moved the entropy by up to 6%, and in 17 of those a low mode by 10 to 58%. ", "For a random 30 early molecules of over 35 atoms, a longer search of the gas's shapes, from another seed, gained at most 0.6 kJ/mol (0.3% of the static energy). "], "spin": {"net_unpaired_electrons": "2", "about": "The lowest that was found in r²SCAN, for the molecule in its starting shape. It's held in both phases, with the crystal's molecules parallel.", "others_in_kJ_per_mol_above_it": {"0": 130, "4": 219}}, "sublimation": [{"change": "Cr(C8H11)2, crystal → Cr(C8H11)2, gas", "static_energy_kJ_per_mol": {"rev-vdW-DF2": 95.3, "r²SCAN-D4": 82.9, "r²SCAN+rVV10": 97.6, "PBE0-D4": 80.7, "range": "16.9 kJ/mol, 19% of their mean size"}, "enthalpy_at_298_K_kJ_per_mol_guessed_as_2RT_less": {"rev-vdW-DF2": 90.3, "r²SCAN-D4": 78.0, "r²SCAN+rVV10": 92.7, "PBE0-D4": 75.7, "range": "17.0 kJ/mol, 20% of their mean size"}}], "parts_of_the_first_static_energy_kJ_per_mol": {"parting_the_rigid_molecules_in_rev-vdW-DF2": 96.7, "their_relaxing_in_the_gas_in_rev-vdW-DF2": -1.5, "the_D4_term_of_r²SCAN-D4": 60.3, "the_D4_term_of_PBE0-D4": 93.9}, "in_rev-vdW-DF2": {"mean_bonds_Å": {"measured": {"Cr–C": 2.166}, "relaxed_crystal": {"Cr–C": 2.159}, "gas": {"Cr–C": 2.161}}, "crystal": {"density_g_per_cm3": 1.296, "short_contacts_between_molecules_Å": {"C···H": 2.66, "C···C": 3.26, "H···H": 2.17}, "space_group": "P2_12_12_1", "hall_symbol": "P 2ac 2ab", "cell_Å_and_degrees": [7.499, 9.137, 19.928, 90.0, 90.0, 90.0], "fractional_sites": "Cr 0.2546 0.0274 0.6595; C 0.2020 0.3654 0.5794; C 0.5333 0.3792 0.5970; C 0.1046 0.7903 0.5333; C 0.8729 0.7290 0.6201; C 0.3645 0.2853 0.6080; C 0.0395 0.8223 0.6046; C 0.3829 0.1337 0.5760; C 0.3350 0.2504 0.6823; C 0.0013 0.9859 0.6124; C 0.1893 0.7956 0.6554; C 0.5018 0.0320 0.6056; C 0.4518 0.1514 0.7146; C 0.9740 0.0422 0.6777; C 0.1677 0.8476 0.7218; C 0.5390 0.0418 0.6758; C 0.0547 0.9703 0.7336; H 0.1844 0.4718 0.6046; H 0.0793 0.3008 0.5865; H 0.2183 0.3856 0.5251; H 0.5208 0.4859 0.6228; H 0.5551 0.4000 0.5431; H 0.6521 0.3228 0.6169; H 0.2220 0.8576 0.5211; H 0.1416 0.6740 0.5281; H 0.9993 0.8146 0.4963; H 0.8306 0.7448 0.6725; H 0.7615 0.7601 0.5870; H 0.9002 0.6114 0.6122; H 0.3454 0.1203 0.5232; H 0.2542 0.3258 0.7124; H 0.9476 0.0458 0.5693; H 0.2875 0.7094 0.6454; H 0.5494 0.9367 0.5778; H 0.4592 0.1457 0.7695; H 0.9093 0.1477 0.6855; H 0.2536 0.8081 0.7623; H 0.6187 0.9575 0.7003; H 0.0464 0.0191 0.7835"}, "gas": {"Cr(C8H11)2": {"search": "The learned potential OrbMol-v2 relaxed 24 shaken starts, with any groups turned, and no other isomer tried. DFT relaxed the shape that it has in the crystal's start, and the potential's lowest. They ended within 0.3 kJ/mol.", "ligand_atoms_at_bonding_distance": "Cr has 10 C", "dipole_D_in_r²SCAN": 0.76, "structure_Å": "Cr -0.295 -0.034 0.343; C 3.188 0.273 0.376; C 3.049 -1.994 1.440; C -0.834 -0.004 -3.112; C -2.078 2.105 -2.569; C 2.233 -0.825 0.852; C -1.261 0.936 -1.981; C 1.330 -1.285 -0.296; C 1.236 -0.262 1.869; C -0.038 1.433 -1.205; C -2.053 0.169 -0.920; C 0.205 -2.090 0.005; C 0.111 -1.040 2.224; C -0.239 2.087 0.034; C -2.305 0.789 0.325; C -0.405 -1.983 1.291; C -1.399 1.776 0.806; H 3.804 0.638 1.214; H 2.637 1.127 -0.045; H 3.869 -0.115 -0.399; H 3.655 -1.651 2.296; H 3.729 -2.412 0.678; H 2.382 -2.797 1.787; H -0.252 -0.854 -2.726; H -1.717 -0.399 -3.640; H -0.214 0.533 -3.848; H -2.394 2.795 -1.773; H -1.474 2.670 -3.299; H -2.979 1.728 -3.081; H 1.742 -1.301 -1.308; H 1.567 0.536 2.541; H 0.893 1.603 -1.753; H -2.688 -0.664 -1.239; H -0.291 -2.681 -0.769; H -0.459 -0.822 3.131; H 0.541 2.709 0.478; H -3.088 0.416 0.990; H -1.330 -2.520 1.506; H -1.521 2.194 1.806"}}}, "run_times": ["r²SCAN single point on a molecule, to choose its spin, in VASP, 3 runs (39 atoms): 120 to 171 s each on 16 vCPUs (AMD EPYC, Intel Xeon).", "rev-vdW-DF2 relaxation of a crystal and its cell in VASP (156 atoms): 2,682 s on 16 vCPUs (Intel Xeon).", "single points on a crystal, up to r²SCAN+rVV10, in VASP (156 atoms): 1,239 s on 16 vCPUs (AMD EPYC).", "single points on a crystal, up to PBE0, in VASP (156 atoms): 2,877 s on 32 vCPUs (Intel Xeon).", "rev-vdW-DF2 single point on a molecule in its crystal's shape, in VASP (39 atoms): 676 s on 16 vCPUs (AMD EPYC).", "a search of a molecule's shapes, with the learned potential OrbMol-v2 (39 atoms): 139 s on 8 vCPUs (AMD EPYC).", "rev-vdW-DF2 relaxation of a molecule in VASP, 2 runs (39 atoms): 1,353 to 1,972 s each on 16 vCPUs (AMD EPYC, Intel Xeon).", "single points on a molecule, up to r²SCAN+rVV10, in VASP (39 atoms): 1,181 s on 16 vCPUs (Intel Xeon).", "single points on a molecule, up to PBE0, in VASP (39 atoms): 961 s on 16 vCPUs (AMD EPYC)."]}